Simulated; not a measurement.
{"what": "The least recoil energy that knocks SiHCl₂ off a surface, as in sputtering and in the ion step of plasma atomic layer etching", "surface": "Si(110), with one H on each top Si atom, then modified (added HCl: 4 in the cell, or 3.2 per nm²)", "kick": "It's given to the group SiHCl₂, led by its Si, along the outward normal. All its atoms get the same velocity, whereas a real collision usually hits one. Of a recoil of the Si alone, only 28% would be the motion of the group as a whole, so its threshold could be quite different.", "series": "Other records change the material, its ending, the modifier, its coverage, the kicked atoms or the angle.", "method": "Born–Oppenheimer molecular dynamics in plane-wave PAW DFT, with r²SCAN in VASP, a cutoff of 400 eV and no dipole correction. It has a shifted 2×2 mesh, Gaussian smearing of 0.08 eV, whose free energy it follows, and the PAW files Cl, H and Si.", "search": "The kicked atoms are given one common velocity, and the rest start still, at 0 K. Velocity Verlet moves them on VASP's forces, with no thermostat and a time step that keeps each move under about 0.1 Å. As bonds stretch, the electrons are solved again from spin-polarised starts, and a lower state is taken. A trial near the threshold then goes back to about where that state became the lower. The energy that it still gains is added to the outward motion of the kicked atoms and their ligands. A trial ends once the leading atom has turned back, or has come clear, with whatever it carries, by 2.5 Å more than the covalent radii's sum and at least 4 Å, or by 0.8 Å less once it's over the whole slab and pulled by under 0.2 eV/Å. One that does neither in 1.6 ps or 700 steps, or that nears the slab's next image, counts as not leaving. One that is clear counts as leaving if it has energy to spare. That is its kinetic energy along the normal, less the binding that remains and the numerical drift of the total energy, of which a hot molecule, or one with atoms that weren't kicked, is charged only its rise's share. The binding comes from the slab and the fragment calculated apart, each neutral and as it stands. Kicks are tried until one that takes it off and one that doesn't lie within 6%. That assumes that a stronger kick never does less, which can fail where the atom runs into others or can take them with it. Where that seemed likely, a weaker kick was tried too.", "limits": "This is one site and one direction, and counts only the first flight. What leaves is taken to be neutral, and the electrons stay in their lowest state that was found. Their total spin is free to change, which a real flight may be too quick for, and would then cost more. There are no vibrations, which would spread the threshold, and no spin–orbit coupling, which would lower it for a heavy open-shell atom. It isn't the ion energy at which sputtering begins, since an ion passes on only part of its energy, and that has to be turned outwards.", "check_against_measurements": "Three thresholds in r²SCAN were checked against electron-beam damage. A threshold's largest part is the energy to free an atom, which was checked by 24 elements' cohesive energies, without zero-point or spin–orbit terms. In r²SCAN those are a mean of 0.36 eV (6%) off, and the differences between elements 0.51 eV (25%), of which 94% have the right sign. The three thresholds meet the marks that were set beforehand, but those differences miss theirs, of 20%, so a comparison between elemental solids is rough. Si's own cohesive energy is 4.67 eV, 0.2% over its sublimation enthalpy at 298 K (CODATA, 1989). Its bonds to other elements weren't checked.", "slab": "Cl₄H₂₈Si₆₀, over 125 Å². The slab was cut from the bulk crystal, with 5 atomic layers and an H-capped back. The lowest layer and its H are held. The modified layer is the lowest, in r²SCAN+rVV10 in our DFT code, of those that learned potentials proposed after 7,637 trial structures. A plasma leaves a layer that is less ordered, and often thicker. Its lattice is r²SCAN+rVV10's, from our DFT code. Its free atoms were relaxed in r²SCAN in VASP, to a largest force of 0.04 eV/Å.", "threshold_in_r²SCAN": {"eV": 4.95, "between_eV": [4.858, 5.125], "found": "where the spare energy vanishes, by interpolation", "the_Si_leaves_just_above_it_as": "SiHCl₂", "ratio_to_the_frozen_removal_energy": 1.72}, "the_kicked_atoms": {"about": "In r²SCAN, before the kick. Bonds are judged by distance, up to 1.25 times the covalent radii's sum, but none is counted between a compound's cations, and only one for an H on a non-metal. Bader's charges scatter by about 0.1 e between like atoms, and divide a bond between the host's own atoms unreliably.", "kicked_mass_Da": 100.0, "depth_of_the_Si_under_the_highest_atom_Å": 1.43, "bonds_to_the_rest_Å": {"Si–Si": [2.34]}, "bonds_within_the_group_Å": {"Si–H": [1.47], "Si–Cl": [2.05, 2.06]}, "Bader_charges_e": {"the_kicked_Si": 1.87, "the_whole_group": -0.22, "mean_of_the_atoms_that_hold_it": {"Si": 0.7}}, "the_slab's_gap_on_these_k_points_eV": 2.14}, "frozen_removal_energy": {"about": "The energy to take the kicked atoms far away with every atom frozen, theirs and the slab's, as single points on the r²SCAN structure. The slab and the free atoms are each neutral, and each the lowest that a few starting spins led to. The other methods start from r²SCAN's electronic states, and only rVV10 has long-range dispersion. Nothing relaxes, so it's more than a desorption energy.", "eV": {"r²SCAN": 2.88, "r²SCAN+rVV10": 3.19, "PBEsol": 2.99, "RPBE": 2.28, "HSE06": 2.8}, "the_methods": "agree that it costs energy", "spread_eV": 0.91, "spread_%_of_r²SCAN's": 31.5, "moments_in_r²SCAN_μB": {"free SiHCl₂": 1, "the slab that is left": 1.0}}, "trials_in_r²SCAN": [{"kick_eV": 4.326, "outcome": "the Si turned back", "after_fs": 203, "steps_calculated": 93, "highest_rise_of_the_group's_centre_Å": 2.43, "drift_of_the_total_energy_%_of_the_kick": -0.4}, {"kick_eV": 4.858, "outcome": "SiHCl₂ comes clear, but would fall back", "after_fs": 190, "steps_calculated": 89, "highest_rise_of_the_group's_centre_Å": 2.83, "kinetic_energy_along_the_normal_eV": 0.05, "binding_that_remains_eV": 0.12, "spare_eV": -0.05, "gained_by_changes_of_spin_state_eV": 0.02, "drift_of_the_total_energy_%_of_the_kick": -0.8}, {"kick_eV": 5.125, "outcome": "SiHCl₂ leaves", "after_fs": 175, "steps_calculated": 82, "highest_rise_of_the_group's_centre_Å": 2.97, "kinetic_energy_along_the_normal_eV": 0.2, "binding_that_remains_eV": 0.12, "spare_eV": 0.09, "gained_by_changes_of_spin_state_eV": 0.03, "drift_of_the_total_energy_%_of_the_kick": -0.5}, {"kick_eV": 5.407, "outcome": "SiHCl₂ leaves", "after_fs": 166, "steps_calculated": 80, "highest_rise_of_the_group's_centre_Å": 3.1, "kinetic_energy_along_the_normal_eV": 0.4, "binding_that_remains_eV": 0.1, "spare_eV": 0.31, "gained_by_changes_of_spin_state_eV": 0.02, "drift_of_the_total_energy_%_of_the_kick": -0.4}], "the_slowest_flight_that_left": {"about": "In r²SCAN, after the kick of 5.125 eV. The rise, the kinetic energy and the pull are along the normal, for the centre of mass of the kicked atoms with any ligands that hung on them, less any that have broken away. Their moment is that within the PAW spheres, which hold only part of it.", "columns": ["fs", "rise_Å", "kinetic_energy_eV", "the_cell's_potential_energy_eV", "pull_back_eV_per_Å", "moment_μB"], "rows": [[18.39, 0.56, 4.39, 0.6, 1.97, 0.0], [35.99, 1.04, 3.4, 1.21, 2.08, 0.0], [55.79, 1.51, 2.45, 1.92, 1.92, 0.0], [82.19, 2.02, 1.51, 3.01, 1.76, 0.0], [117.39, 2.52, 0.64, 3.79, 1.71, 0.0]], "hardest_pull_eV_per_Å": 2.1, "at_a_rise_of_Å": 0.87, "as_SiHCl₂_comes_clear": {"angle_from_the_normal_deg": 40, "kinetic_energy_of_its_sideways_motion_eV": 0.14, "kinetic_energy_of_its_rotation_and_vibration_eV": 0.19, "kinetic_energy_of_the_slab_eV": 0.78, "largest_move_of_an_atom_of_the_slab_Å": 1.24}}, "tests_of_the_method": {"The frozen removal energy in r²SCAN on a Γ-centred 3×3 mesh": {"eV": 2.88, "difference_eV": 0.0, "difference_%": 0.0}}, "structure": {"about": "In Å, with atoms counted from 0.", "cell": [[11.531, 0.0, 0.0], [0.0, 10.872, 0.0], [0.0, 0.0, 26.5]], "symbols": ["Si", "Si", "Si", "Si", "Si", "Si", "Si", "Si", "Si", "Si", "Si", "Si", "H", "H", "H", "H", "H", "H", "H", "H", "H", "H", "H", "H", "Si", "Si", "Si", "Si", "Si", "Si", "Si", "Si", "Si", "Si", "Si", "Si", "Si", "Si", "H", "H", "Si", "Si", "Si", "Si", "Si", "Si", "Si", "Si", "Si", "Si", "Si", "Si", "Si", "Si", "Si", "Cl", "H", "Si", "Si", "Si", "Si", "Si", "Si", "Si", "Si", "Si", "Si", "H", "H", "H", "Cl", "H", "H", "Si", "Si", "Si", "Si", "Si", "Si", "Si", "Si", "Si", "H", "H", "H", "Cl", "H", "H", "H", "H", "H", "Cl"], "positions": [[9.609, 4.077, 3.214], [9.609, 9.513, 3.214], [1.922, 4.077, 3.214], [1.922, 9.513, 3.214], [5.766, 4.077, 3.214], [5.766, 9.513, 3.214], [7.687, 0.0, 3.214], [7.687, 5.436, 3.214], [0.0, 0.0, 3.214], [0.0, 5.436, 3.214], [3.844, 0.0, 3.214], [3.844, 5.436, 3.214], [9.609, 3.203, 2.0], [9.609, 8.639, 2.0], [1.922, 3.203, 2.0], [1.922, 8.639, 2.0], [5.766, 3.203, 2.0], [5.766, 8.639, 2.0], [7.687, 0.874, 2.0], [7.687, 6.31, 2.0], [0.0, 0.874, 2.0], [0.0, 6.31, 2.0], [3.844, 0.874, 2.0], [3.844, 6.31, 2.0], [0.0, 6.802, 5.12], [3.849, 6.795, 5.125], [7.683, 6.793, 5.127], [9.607, 2.714, 5.12], [1.927, 2.72, 5.133], [5.764, 2.723, 5.142], [1.918, 9.537, 7.043], [9.614, 9.503, 7.036], [-0.004, 5.439, 7.03], [3.846, 5.448, 7.05], [7.69, 5.419, 7.037], [0.022, 1.352, 8.946], [1.701, 3.876, 11.036], [-0.002, 10.877, 10.866], [1.218, 2.85, 11.997], [2.957, 4.434, 11.575], [0.0, 12.237, 5.12], [3.849, 12.231, 5.125], [7.683, 12.228, 5.127], [9.607, 8.15, 5.12], [1.927, 8.156, 5.133], [5.764, 8.159, 5.142], [1.918, 14.973, 7.043], [5.764, 14.943, 7.084], [9.614, 14.938, 7.036], [-0.004, 10.875, 7.029], [7.69, 10.855, 7.037], [7.703, 6.767, 8.954], [0.022, 6.788, 8.946], [1.903, 13.641, 8.969], [9.624, 13.563, 8.942], [4.069, 12.659, 13.028], [-0.098, 11.717, 12.092], [5.764, 9.508, 7.084], [3.806, 1.42, 8.931], [7.702, 1.331, 8.954], [1.904, 8.205, 8.97], [5.782, 8.126, 9.014], [9.624, 8.127, 8.942], [5.945, 3.981, 10.979], [9.662, 4.057, 10.835], [5.798, 8.328, 13.046], [7.778, 10.833, 10.855], [4.753, 4.842, 11.102], [6.88, 7.444, 13.504], [3.686, 6.01, 10.141], [5.637, 9.79, 14.475], [7.833, 11.693, 12.067], [9.657, 3.203, 12.059], [3.846, 10.883, 7.05], [3.806, 6.855, 8.931], [5.782, 13.562, 9.014], [5.944, 9.417, 10.978], [9.662, 9.493, 10.834], [1.701, 9.312, 11.037], [5.8, 13.765, 13.046], [7.779, 16.269, 10.855], [-0.002, 16.313, 10.866], [3.685, 11.447, 10.142], [7.834, 17.129, 12.067], [4.753, 10.278, 11.1], [4.068, 7.219, 13.025], [-0.097, 6.281, 12.093], [2.956, 9.87, 11.576], [1.217, 8.286, 11.997], [6.881, 12.879, 13.503], [9.657, 8.638, 12.059], [5.644, 15.227, 14.475]], "held_atoms": [0, 1, 2, 3, 4, 5, 6, 7, 8, 9, 10, 11, 12, 13, 14, 15, 16, 17, 18, 19, 20, 21, 22, 23], "kicked_atoms": [65, 68, 70, 85], "direction_of_the_kick": [0, 0, 1], "moves_of_over_0.2_Å_by_the_end_of_the_trial_at_5.125_eV": {"Si 50": [-0.07, -0.06, 0.25], "Si 51": [-0.12, 0.05, 0.23], "Cl 55": [0.04, -0.05, 0.23], "Si 57": [-0.05, -0.09, 0.29], "Si 59": [-0.06, -0.1, 0.32], "Si 61": [-0.09, 0.11, 0.55], "Si 65": [0.16, 0.17, 2.95], "Si 66": [-0.01, -0.02, 0.44], "H 68": [0.16, 0.07, 2.75], "H 69": [-0.24, -0.05, 0.15], "Cl 70": [0.88, 0.46, 2.43], "H 71": [0.32, -0.01, 0.37], "Si 74": [-0.04, 0.0, 0.22], "Si 76": [0.02, -0.01, 0.69], "Si 77": [-0.11, -0.13, 0.14], "H 82": [0.19, -0.06, 0.08], "H 83": [-0.07, -0.08, 0.2], "H 84": [-0.02, -0.34, 1.19], "Cl 85": [0.14, 0.39, 3.53], "H 87": [-0.07, 0.14, -0.23]}}, "run_times": ["r²SCAN relaxation in VASP (92 atoms): 282 s on 32 vCPUs (AMD EPYC).", "single point in VASP (r²SCAN), 7 runs (88 to 92 atoms): 114 to 448 s each on 32 vCPUs (AMD EPYC, Intel Xeon).", "single points of a free atom or molecule in VASP, in several spin states (r²SCAN), 4 runs (4 atoms): 40 to 69 s each on 16 vCPUs (AMD EPYC).", "a leg of a r²SCAN trajectory in VASP, 5 runs (92 atoms): 926 to 4,623 s each on 32 vCPUs (AMD EPYC).", "single points in VASP (r²SCAN, r²SCAN+rVV10, PBEsol, RPBE), 2 runs (88 to 92 atoms): 120 to 293 s each on 32 vCPUs (AMD EPYC, Intel Xeon).", "single points of a free atom or molecule in VASP, in several spin states (r²SCAN, r²SCAN+rVV10, PBEsol, RPBE) (4 atoms): 82 s on 16 vCPUs (AMD EPYC).", "r²SCAN single point in VASP, with Bader's charges by critic2 (92 atoms): 174 s on 32 vCPUs (AMD EPYC).", "single points in VASP (r²SCAN, HSE06), 2 runs (88 to 92 atoms): 1,211 to 1,629 s each on 32 vCPUs (AMD EPYC).", "single points of a free atom or molecule in VASP, in several spin states (r²SCAN, HSE06) (4 atoms): 102 s on 16 vCPUs (Intel Xeon)."]}